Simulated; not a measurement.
{"material": "amorphous Ga₂O₃ on monolayer MoTe₂", "family": "amorphous insulators on monolayer channels", "design": {"channel": "MoTe2", "host": "Ga", "guest": null, "share": 0.2, "nitrogen": 0}, "what": "one periodic stack of amorphous Ga₂O₃ and monolayer MoTe₂, with two interfaces", "formula": "Ga68Mo12H8O106Te24", "method": "A stack is periodic, with one perfect trigonal prismatic sheet of 12 formula units between the two faces of a film of the insulator. The film was melted and quenched alone by the learned potential PET-MAD, with every mass set to 25 u, and four hydrogens on each face, which extra anions balance (two H₂O in an oxide). Restraints kept it within 21 Å, the anions apart, and each hydrogen on an anion near its face. That potential, with D3's dispersion, laid the sheet on the film and set the stack's height. Then r²SCAN+rVV10 relaxed its atoms for up to about eight steps at Γ, and r²SCAN at one other k-point lined up the sheet and the film's middle by the potentials at their atoms. The insulator's edges are medians over 6 cells of the glass alone, which PET-MAD quenched and r²SCAN relaxed. They are from PBE0 with 1/ε∞ of exact exchange, in one snapshot of PET-MAD's zero-point and 300 K vibrations. The sheet is cut from the 2H crystal, as r²SCAN+rVV10 relaxes that. Its edges are the free sheet's in HSE06, each moved as spin–orbit coupling moves r²SCAN's. The code is our DFT code, but for the crystal, the spin–orbit shifts and the glass's ε∞, which are VASP's.", "check_against_measurements": {"summary": "This method failed its check, against 20 barriers for holes by photoemission on MoS₂ and WS₂ of one or more layers. A change of insulator was 1.31 eV off (root mean square), where 0.5 was allowed and predicting no change gives 1.28. The values were 1.0 eV off, and the worst, one each of TiO₂ and ZnO, 2.5 eV. Three changes of channel on silica were 0.95 eV off, against 0.57. Six conduction edges by internal photoemission were from 0.4 eV too low to 1.4 eV too high. These figures are from before hydrogen was tethered to the anions in the melt. The channel's gap, which the barrier for electrons subtracts, is unchecked, as are the density, the permittivity and the bonds.", "properties": {}}, "caveats": ["The barriers rest on the dipoles of the film's faces, which the potential and the assumed amount of hydrogen set, and the standard errors leave that out. The potential feels no long-range field, and nothing keeps a film unpolarised. So a stack's barriers are for the film's middle, between faces whose own can differ by 2 eV. An insulator that is grown on a sheet may meet it quite differently, and its screening of the sheet's gap isn't included.", "A stack has a gap if r²SCAN gives it over 0.3 eV at its one k-point. The others are averaged in, and the mean is unsound if they are the majority.", "By our own rule, a cell is partly crystallised if its cations' strongest Bragg peak is over half a perfect crystal's. Glassy ones have 0.15 to 0.4 of it, and some lie between.", "The hybrid's gaps of these glasses can miss those of real films by about 2 eV either way. Silica's is 9.9 eV against a measured 8.9 (Afanas'ev and Stesmans, 2000).", "The quick quench leaves defects in some films, such as molecules of water, or silicon with under four anions."], "this_stack": {"electron_barrier_ev": -0.498, "hole_barrier_ev": 3.81, "r2scan_gap_at_one_k_point_ev": 0.915}, "mean_of_all_stacks": {"electron_barrier_ev": -0.324, "hole_barrier_ev": 3.636, "percent_with_a_gap": 93.333}, "partly_crystallised": false, "strongest_bragg_peak_of_the_cations": 0.208, "closest_pair_across_without_hydrogen": {"atoms": "Te–Ga", "angstrom": 2.85}, "hydrogens_on_no_anion": 0, "quench_ps": 15.6, "structure_from_learned_potential": {"lattice_angstrom": [[12.271, 0.0, 0.0], [-6.135, 10.627, 0.0], [0.0, 0.0, 26.094]], "sites_fractional": [["Mo", 0.1956, 0.6774, 0.0573], ["Te", 0.8574, 0.3435, 0.988], ["Te", 0.8593, 0.3415, 0.1264], ["Mo", 0.3604, 0.0095, 0.0565], ["Te", 0.0273, 0.675, 0.9904], ["Te", 0.0281, 0.6769, 0.1269], ["Mo", 0.1941, 0.1751, 0.0552], ["Te", 0.8617, 0.8457, 0.9906], ["Te", 0.8606, 0.8443, 0.127], ["Mo", 0.3596, 0.5086, 0.0565], ["Te", 0.0253, 0.1764, 0.9872], ["Te", 0.0297, 0.1792, 0.1235], ["Mo", 0.5265, 0.8422, 0.0575], ["Te", 0.1938, 0.5101, 0.9876], ["Te", 0.1924, 0.5099, 0.1248], ["Mo", 0.527, 0.3416, 0.0557], ["Te", 0.1934, 0.0073, 0.9872], ["Te", 0.1955, 0.0111, 0.1262], ["Mo", 0.6924, 0.6767, 0.0579], ["Te", 0.3605, 0.3427, 0.9867], ["Te", 0.3609, 0.3403, 0.1238], ["Mo", 0.8595, 0.0111, 0.0577], ["Te", 0.5263, 0.6754, 0.9883], ["Te", 0.5247, 0.6749, 0.1265], ["Mo", 0.6923, 0.1758, 0.0573], ["Te", 0.3614, 0.8425, 0.9879], ["Te", 0.3607, 0.844, 0.1261], ["Mo", 0.8589, 0.509, 0.0583], ["Te", 0.527, 0.1751, 0.9868], ["Te", 0.5252, 0.1753, 0.126], ["Mo", 0.0289, 0.8445, 0.0584], ["Te", 0.6938, 0.5116, 0.9886], ["Te", 0.6906, 0.5079, 0.1261], ["Mo", 0.0257, 0.344, 0.056], ["Te", 0.6927, 0.0096, 0.9887], ["Te", 0.6924, 0.0095, 0.1269], ["O", 0.7298, 0.4522, 0.8671], ["O", 0.2524, 0.2034, 0.6133], ["Ga", 0.427, 0.9927, 0.5598], ["Ga", 0.2781, 0.3368, 0.5753], ["O", 0.9919, 0.3715, 0.753], ["Ga", 0.9155, 0.7568, 0.5566], ["O", 0.7945, 0.6994, 0.3554], ["O", 0.2289, 0.6707, 0.3995], ["O", 0.3193, 0.8586, 0.8304], ["O", 0.9708, 0.3278, 0.5124], ["O", 0.3753, 0.8556, 0.6026], ["O", 0.4751, 0.7968, 0.7664], ["Ga", 0.4258, 0.2354, 0.6447], ["Ga", 0.8332, 0.2134, 0.7485], ["O", 0.845, 0.8385, 0.6051], ["Ga", 0.1728, 0.9394, 0.5129], ["O", 0.0068, 0.6866, 0.783], ["Ga", 0.0009, 0.4244, 0.4537], ["O", 0.0054, 0.1313, 0.6283], ["Ga", 0.1547, 0.1717, 0.6723], ["Ga", 0.327, 0.8139, 0.4391], ["O", 0.5468, 0.9806, 0.5197], ["O", 0.1206, 0.5516, 0.4942], ["O", 0.775, 0.0916, 0.4535], ["O", 0.0236, 0.1823, 0.4491], ["Ga", 0.9506, 0.6724, 0.6654], ["Ga", 0.5197, 0.0807, 0.675], ["O", 0.9267, 0.7426, 0.8833], ["O", 0.9226, 0.0432, 0.3338], ["Ga", 0.1283, 0.6903, 0.5206], ["O", 0.678, 0.8779, 0.3507], ["Ga", 0.834, 0.7622, 0.7629], ["O", 0.7673, 0.3725, 0.6009], ["O", 0.0846, 0.4179, 0.3959], ["Ga", 0.3426, 0.5449, 0.4977], ["Ga", 0.4954, 0.8167, 0.6386], ["Ga", 0.4391, 0.8089, 0.8352], ["O", 0.3087, 0.4576, 0.4382], ["O", 0.2759, 0.2582, 0.5119], ["Ga", 0.3244, 0.0776, 0.2561], ["Ga", 0.4428, 0.6494, 0.3068], ["Ga", 0.3581, 0.4839, 0.8201], ["Ga", 0.1259, 0.9046, 0.3959], ["O", 0.1617, 0.0255, 0.2443], ["O", 0.571, 0.5721, 0.4279], ["O", 0.1897, 0.6376, 0.7617], ["O", 0.3548, 0.0549, 0.6562], ["O", 0.3716, 0.6379, 0.8544], ["Ga", 0.6969, 0.2158, 0.5672], ["Ga", 0.8943, 0.1564, 0.506], ["Ga", 0.203, 0.958, 0.6886], ["O", 0.1915, 0.2298, 0.3128], ["O", 0.4996, 0.9123, 0.4252], ["Ga", 0.8807, 0.6031, 0.8381], ["O", 0.5762, 0.9067, 0.872], ["Ga", 0.8816, 0.5685, 0.3888], ["Ga", 0.0846, 0.4558, 0.5588], ["O", 0.646, 0.5849, 0.6177], ["O", 0.7657, 0.8686, 0.7493], ["O", 0.7559, 0.6181, 0.8004], ["Ga", 0.2292, 0.7336, 0.6332], ["O", 0.0161, 0.3226, 0.2821], ["O", 0.4834, 0.9638, 0.3241], ["O", 0.4432, 0.6725, 0.3766], ["Ga", 0.888, 0.0066, 0.7871], ["O", 0.0425, 0.9325, 0.3446], ["O", 0.4738, 0.4096, 0.3544], ["Ga", 0.681, 0.3658, 0.4546], ["O", 0.3356, 0.6903, 0.668], ["O", 0.1712, 0.3195, 0.6996], ["O", 0.344, 0.0701, 0.5323], ["O", 0.3564, 0.1063, 0.3285], ["O", 0.8571, 0.2072, 0.3559], ["O", 0.6347, 0.8149, 0.4712], ["Ga", 0.5239, 0.8217, 0.5171], ["Ga", 0.3404, 0.6584, 0.7359], ["O", 0.721, 0.0483, 0.7758], ["Ga", 0.1254, 0.6775, 0.348], ["O", 0.4875, 0.5446, 0.5256], ["O", 0.3748, 0.7054, 0.4881], ["O", 0.8144, 0.2251, 0.6775], ["O", 0.9432, 0.891, 0.8069], ["O", 0.8455, 0.7209, 0.6968], ["O", 0.5307, 0.3435, 0.7887], ["Ga", 0.0785, 0.059, 0.2937], ["O", 0.1991, 0.358, 0.8198], ["Ga", 0.3637, 0.8599, 0.2742], ["O", 0.5811, 0.2603, 0.6792], ["O", 0.9678, 0.5237, 0.3381], ["Ga", 0.6311, 0.8943, 0.7327], ["O", 0.9342, 0.5282, 0.6969], ["O", 0.3643, 0.2787, 0.7012], ["O", 0.3758, 0.4678, 0.6279], ["Ga", 0.644, 0.5891, 0.4898], ["Ga", 0.4249, 0.3966, 0.4238], ["Ga", 0.3754, 0.0219, 0.7979], ["Ga", 0.5705, 0.8151, 0.4053], ["O", 0.6019, 0.7638, 0.6762], ["O", 0.9414, 0.4885, 0.8335], ["O", 0.0275, 0.7545, 0.5084], ["O", 0.5684, 0.1625, 0.4109], ["O", 0.2373, 0.9272, 0.7543], ["O", 0.8704, 0.9379, 0.4205], ["O", 0.0918, 0.0112, 0.6915], ["O", 0.0343, 0.7247, 0.393], ["O", 0.3798, 0.1244, 0.8469], ["O", 0.5737, 0.9605, 0.6791], ["O", 0.9012, 0.0148, 0.528], ["Ga", 0.8765, 0.3939, 0.6538], ["Ga", 0.5096, 0.5928, 0.5936], ["Ga", 0.9698, 0.3739, 0.3422], ["O", 0.2058, 0.7437, 0.2902], ["O", 0.5065, 0.326, 0.5832], ["O", 0.7487, 0.2999, 0.7727], ["O", 0.5685, 0.6081, 0.2953], ["O", 0.7602, 0.2013, 0.8743], ["Ga", 0.3494, 0.2536, 0.3329], ["O", 0.9613, 0.1548, 0.7545], ["Ga", 0.9073, 0.2014, 0.626], ["O", 0.71, 0.4927, 0.514], ["Ga", 0.8837, 0.1418, 0.2878], ["O", 0.5086, 0.3323, 0.4652], ["O", 0.5035, 0.0886, 0.7512], ["Ga", 0.1788, 0.7761, 0.7867], ["O", 0.2917, 0.2343, 0.4056], ["O", 0.5327, 0.7543, 0.5802], ["Ga", 0.4407, 0.0509, 0.3703], ["Ga", 0.6102, 0.4765, 0.8304], ["O", 0.1262, 0.7863, 0.6645], ["O", 0.4054, 0.26, 0.2567], ["Ga", 0.8065, 0.884, 0.4829], ["Ga", 0.1667, 0.1705, 0.4527], ["Ga", 0.5898, 0.2674, 0.7495], ["O", 0.488, 0.4999, 0.8562], ["O", 0.2864, 0.9221, 0.3999], ["O", 0.8775, 0.6244, 0.6017], ["O", 0.6642, 0.2342, 0.5003], ["O", 0.4743, 0.7881, 0.2681], ["O", 0.71, 0.4716, 0.393], ["Ga", 0.3485, 0.4165, 0.6962], ["O", 0.3797, 0.9791, 0.2284], ["O", 0.1314, 0.9984, 0.4552], ["O", 0.004, 0.3777, 0.6197], ["Ga", 0.7334, 0.7418, 0.6536], ["Ga", 0.1824, 0.3607, 0.2831], ["Ga", 0.9713, 0.996, 0.5886], ["Ga", 0.6344, 0.5619, 0.3625], ["O", 0.2751, 0.3936, 0.2247], ["Ga", 0.86, 0.8691, 0.3565], ["O", 0.7897, 0.7382, 0.509], ["O", 0.8504, 0.0092, 0.8569], ["Ga", 0.2651, 0.5405, 0.3889], ["O", 0.2756, 0.5134, 0.3176], ["Ga", 0.8552, 0.8545, 0.8701], ["Ga", 0.717, 0.0473, 0.8504], ["Ga", 0.4222, 0.2431, 0.5216], ["O", 0.2314, 0.4478, 0.55], ["Ga", 0.0062, 0.5254, 0.765], ["O", 0.8017, 0.1462, 0.5706], ["Ga", 0.6171, 0.083, 0.4575], ["Ga", 0.103, 0.3132, 0.7642], ["O", 0.7287, 0.0596, 0.2603], ["Ga", 0.8931, 0.1025, 0.3993], ["O", 0.553, 0.1108, 0.6022], ["Ga", 0.7828, 0.3408, 0.8431], ["O", 0.3787, 0.5327, 0.7477], ["O", 0.1257, 0.622, 0.5855], ["O", 0.6938, 0.7526, 0.8879], ["O", 0.8683, 0.4464, 0.4399], ["O", 0.0682, 0.9288, 0.5683], ["Ga", 0.6142, 0.9397, 0.3004], ["O", 0.9776, 0.0889, 0.2446], ["Ga", 0.6959, 0.4734, 0.5847], ["O", 0.2659, 0.8453, 0.5027], ["H", 0.0229, 0.1284, 0.2136], ["H", 0.5319, 0.5292, 0.2769], ["H", 0.3633, 0.2921, 0.2352], ["H", 0.2846, 0.4672, 0.2074], ["H", 0.9201, 0.7158, 0.9186], ["H", 0.4206, 0.2088, 0.832], ["H", 0.6518, 0.8016, 0.8834], ["H", 0.4282, 0.6394, 0.8809]]}, "structure_after_r2scan": {"lattice_angstrom": [[12.271, 0.0, 0.0], [-6.135, 10.627, 0.0], [0.0, 0.0, 26.094]], "sites_fractional": [["Mo", 0.25, 0.7216, 0.0526], ["Te", 0.9116, 0.3873, 0.9823], ["Te", 0.9116, 0.3864, 0.1209], ["Mo", 0.4129, 0.0522, 0.0515], ["Te", 0.0838, 0.7197, 0.9847], ["Te", 0.081, 0.7221, 0.1209], ["Mo", 0.2464, 0.2187, 0.0513], ["Te", 0.9133, 0.8891, 0.9835], ["Te", 0.9134, 0.888, 0.1193], ["Mo", 0.4121, 0.5504, 0.0524], ["Te", 0.0805, 0.2222, 0.9819], ["Te", 0.0788, 0.2192, 0.1193], ["Mo", 0.5791, 0.8862, 0.0521], ["Te", 0.2465, 0.5527, 0.9836], ["Te", 0.2458, 0.5529, 0.1205], ["Mo", 0.58, 0.3859, 0.0513], ["Te", 0.2486, 0.0543, 0.9817], ["Te", 0.2475, 0.0534, 0.1207], ["Mo", 0.7447, 0.7192, 0.0511], ["Te", 0.4127, 0.3852, 0.9822], ["Te", 0.414, 0.3839, 0.1205], ["Mo", 0.912, 0.0554, 0.0505], ["Te", 0.5756, 0.7179, 0.9836], ["Te", 0.5793, 0.7189, 0.1211], ["Mo", 0.7459, 0.2199, 0.0513], ["Te", 0.4139, 0.8862, 0.9825], ["Te", 0.4151, 0.8878, 0.1218], ["Mo", 0.9124, 0.5537, 0.0519], ["Te", 0.5793, 0.2192, 0.982], ["Te", 0.5794, 0.219, 0.1207], ["Mo", 0.0826, 0.889, 0.0511], ["Te", 0.7452, 0.5532, 0.983], ["Te", 0.7456, 0.5537, 0.1206], ["Mo", 0.0779, 0.3868, 0.0516], ["Te", 0.7435, 0.0526, 0.9829], ["Te", 0.7467, 0.054, 0.1209], ["O", 0.73, 0.4455, 0.8704], ["O", 0.2552, 0.2108, 0.6232], ["Ga", 0.4154, 0.9854, 0.5613], ["Ga", 0.2694, 0.332, 0.579], ["O", 0.9898, 0.3621, 0.7519], ["Ga", 0.9025, 0.7478, 0.5585], ["O", 0.7804, 0.6871, 0.3585], ["O", 0.2121, 0.6585, 0.4017], ["O", 0.3123, 0.8472, 0.8303], ["O", 0.9526, 0.3192, 0.5126], ["O", 0.3635, 0.8519, 0.6055], ["O", 0.4684, 0.79, 0.7671], ["Ga", 0.4323, 0.2402, 0.6489], ["Ga", 0.8291, 0.2045, 0.7497], ["O", 0.8318, 0.829, 0.6066], ["Ga", 0.1602, 0.9308, 0.5137], ["O", 0.0013, 0.6768, 0.7825], ["Ga", 0.9849, 0.4194, 0.4548], ["O", 0.9938, 0.1251, 0.626], ["Ga", 0.1277, 0.1553, 0.6718], ["Ga", 0.3117, 0.8032, 0.4397], ["O", 0.5338, 0.9738, 0.5203], ["O", 0.1056, 0.5426, 0.4959], ["O", 0.7589, 0.0816, 0.4536], ["O", 0.0087, 0.1721, 0.4503], ["Ga", 0.9407, 0.6641, 0.6682], ["Ga", 0.514, 0.0732, 0.6773], ["O", 0.929, 0.7315, 0.8837], ["O", 0.9051, 0.0326, 0.3331], ["Ga", 0.1177, 0.6828, 0.523], ["O", 0.6623, 0.8635, 0.3515], ["Ga", 0.8227, 0.7495, 0.7676], ["O", 0.7567, 0.3656, 0.6006], ["O", 0.067, 0.4083, 0.3974], ["Ga", 0.3266, 0.534, 0.4996], ["Ga", 0.4861, 0.8109, 0.6398], ["Ga", 0.4346, 0.8015, 0.8365], ["O", 0.2932, 0.4468, 0.4401], ["O", 0.2596, 0.2443, 0.517], ["Ga", 0.3025, 0.0643, 0.2561], ["Ga", 0.4235, 0.6357, 0.3074], ["Ga", 0.3534, 0.4775, 0.8203], ["Ga", 0.1112, 0.897, 0.3963], ["O", 0.1399, 0.0122, 0.2455], ["O", 0.5559, 0.5624, 0.4292], ["O", 0.182, 0.6292, 0.7609], ["O", 0.3513, 0.059, 0.6619], ["O", 0.3621, 0.6289, 0.8536], ["Ga", 0.6828, 0.2084, 0.5672], ["Ga", 0.8787, 0.1484, 0.5057], ["Ga", 0.1958, 0.9518, 0.6902], ["O", 0.1719, 0.2202, 0.3151], ["O", 0.4847, 0.8979, 0.4272], ["Ga", 0.8778, 0.5929, 0.8398], ["O", 0.5746, 0.8958, 0.8714], ["Ga", 0.864, 0.5642, 0.3895], ["Ga", 0.0694, 0.446, 0.5597], ["O", 0.6358, 0.5794, 0.6179], ["O", 0.7565, 0.8565, 0.7505], ["O", 0.7518, 0.5962, 0.7979], ["Ga", 0.2188, 0.725, 0.6353], ["O", 0.9986, 0.3148, 0.2834], ["O", 0.466, 0.9507, 0.3256], ["O", 0.4258, 0.6597, 0.3774], ["Ga", 0.8813, 0.9956, 0.7881], ["O", 0.0253, 0.9233, 0.3457], ["O", 0.4568, 0.3978, 0.3557], ["Ga", 0.6698, 0.3646, 0.4579], ["O", 0.328, 0.6856, 0.6692], ["O", 0.1768, 0.3042, 0.7047], ["O", 0.3307, 0.0614, 0.5345], ["O", 0.333, 0.0926, 0.3299], ["O", 0.8418, 0.1974, 0.3573], ["O", 0.6197, 0.8019, 0.4721], ["Ga", 0.5098, 0.8145, 0.5169], ["Ga", 0.3334, 0.6519, 0.7369], ["O", 0.7183, 0.0396, 0.7769], ["Ga", 0.1087, 0.667, 0.3504], ["O", 0.4735, 0.5372, 0.5275], ["O", 0.3588, 0.6945, 0.4907], ["O", 0.8044, 0.2139, 0.6788], ["O", 0.9399, 0.8838, 0.8072], ["O", 0.8365, 0.7128, 0.6996], ["O", 0.53, 0.3175, 0.8007], ["Ga", 0.0594, 0.0505, 0.2936], ["O", 0.195, 0.3497, 0.8215], ["Ga", 0.3467, 0.848, 0.275], ["O", 0.5878, 0.2514, 0.6816], ["O", 0.9499, 0.5146, 0.3405], ["Ga", 0.6244, 0.8866, 0.7345], ["O", 0.925, 0.518, 0.6975], ["O", 0.4332, 0.3331, 0.7031], ["O", 0.3623, 0.4697, 0.628], ["Ga", 0.6291, 0.5837, 0.4913], ["Ga", 0.4097, 0.386, 0.425], ["Ga", 0.3687, 0.0123, 0.7997], ["Ga", 0.5546, 0.8009, 0.406], ["O", 0.5918, 0.7546, 0.6766], ["O", 0.9381, 0.4783, 0.8331], ["O", 0.0161, 0.7465, 0.5112], ["O", 0.5475, 0.1476, 0.4112], ["O", 0.2303, 0.9199, 0.7553], ["O", 0.8547, 0.9288, 0.4208], ["O", 0.0795, 0.9992, 0.6915], ["O", 0.0195, 0.7173, 0.3949], ["O", 0.3628, 0.1033, 0.8511], ["O", 0.5679, 0.9537, 0.6802], ["O", 0.8834, 0.0054, 0.5285], ["Ga", 0.8593, 0.3815, 0.6555], ["Ga", 0.5009, 0.5916, 0.5951], ["Ga", 0.9528, 0.3649, 0.3434], ["O", 0.191, 0.7297, 0.2928], ["O", 0.4998, 0.3195, 0.5842], ["O", 0.7477, 0.2925, 0.7734], ["O", 0.5546, 0.6, 0.2982], ["O", 0.7593, 0.1941, 0.8739], ["Ga", 0.3306, 0.2428, 0.3331], ["O", 0.958, 0.1434, 0.7537], ["Ga", 0.8917, 0.1924, 0.6254], ["O", 0.6966, 0.4875, 0.5152], ["Ga", 0.8667, 0.1338, 0.2875], ["O", 0.4938, 0.3241, 0.4673], ["O", 0.4969, 0.0791, 0.7531], ["Ga", 0.1721, 0.7673, 0.7867], ["O", 0.276, 0.2247, 0.4077], ["O", 0.5223, 0.7516, 0.5805], ["Ga", 0.4218, 0.0396, 0.3698], ["Ga", 0.6077, 0.4668, 0.8334], ["O", 0.1165, 0.7798, 0.6656], ["O", 0.3838, 0.2468, 0.2583], ["Ga", 0.792, 0.8749, 0.4833], ["Ga", 0.1527, 0.162, 0.4552], ["Ga", 0.5865, 0.259, 0.7521], ["O", 0.4848, 0.4938, 0.8546], ["O", 0.2699, 0.9103, 0.401], ["O", 0.8669, 0.6168, 0.6039], ["O", 0.6508, 0.2272, 0.5002], ["O", 0.4568, 0.7756, 0.2695], ["O", 0.6924, 0.46, 0.3941], ["Ga", 0.3506, 0.4153, 0.6961], ["O", 0.3597, 0.9666, 0.2304], ["O", 0.118, 0.9901, 0.4564], ["O", 0.9892, 0.3677, 0.6202], ["Ga", 0.7244, 0.7319, 0.6569], ["Ga", 0.1641, 0.3497, 0.2823], ["Ga", 0.9541, 0.9849, 0.5879], ["Ga", 0.6169, 0.5496, 0.3636], ["O", 0.2579, 0.3794, 0.225], ["Ga", 0.844, 0.8583, 0.3572], ["O", 0.7783, 0.7308, 0.5099], ["O", 0.8507, 0.0052, 0.8577], ["Ga", 0.2486, 0.5283, 0.3901], ["O", 0.2585, 0.4998, 0.319], ["Ga", 0.8687, 0.8582, 0.8758], ["Ga", 0.7155, 0.0384, 0.8531], ["Ga", 0.4097, 0.2343, 0.524], ["O", 0.2123, 0.4319, 0.5502], ["Ga", 0.9999, 0.5149, 0.7652], ["O", 0.786, 0.1368, 0.5705], ["Ga", 0.601, 0.0734, 0.4573], ["Ga", 0.0981, 0.302, 0.7664], ["O", 0.7098, 0.0486, 0.2627], ["Ga", 0.879, 0.0935, 0.3994], ["O", 0.5413, 0.1035, 0.6033], ["Ga", 0.7781, 0.333, 0.8444], ["O", 0.369, 0.5261, 0.7485], ["O", 0.1166, 0.6138, 0.5873], ["O", 0.7062, 0.7343, 0.8732], ["O", 0.8547, 0.4462, 0.443], ["O", 0.0563, 0.9241, 0.5687], ["Ga", 0.5964, 0.9257, 0.3015], ["O", 0.9643, 0.089, 0.2438], ["Ga", 0.6853, 0.4675, 0.5859], ["O", 0.2539, 0.8375, 0.5038], ["H", 0.0056, 0.1263, 0.2117], ["H", 0.5279, 0.5291, 0.2752], ["H", 0.3471, 0.2831, 0.2358], ["H", 0.2593, 0.444, 0.2033], ["H", 0.0055, 0.7546, 0.9029], ["H", 0.4152, 0.1913, 0.8408], ["H", 0.6514, 0.7701, 0.8739], ["H", 0.4039, 0.6266, 0.8849]]}, "definitions": "The barrier for holes is the channel's valence edge less the insulator's, and that for electrons is the insulator's conduction edge less the channel's. By our own rule, the glass's valence edge passes over one filled level for every 20 anions, which in oxides usually puts it 0.2 to 0.7 eV under the highest, and with nitrogen can put it further. Its conduction edge passes over up to as many empty levels that are spread over fewer than ten atoms.", "run_times": ["r²SCAN and HSE06 on the channel in our DFT code, 2 runs (3 to 12 atoms): 17 to 235 s each on 16 vCPUs (AMD EPYC, Intel Xeon).", "melt, quench and vibrations of the glass with PET-MAD, 6 runs (125 atoms): 2,142 to 2,286 s each on 4 vCPUs (AMD EPYC).", "r²SCAN relaxation of the glass in our DFT code, 6 runs (125 atoms): 135 to 645 s each on 16 vCPUs (AMD EPYC, Intel Xeon).", "levels of the glass in our DFT code, once with HSE06 and twice with dielectric-dependent PBE0, 6 runs (125 atoms): 434 to 827 s each on 16 vCPUs (AMD EPYC).", "melt and quench of the film with PET-MAD, 16 runs (182 atoms): 2,116 to 4,493 s each on 4 vCPUs (AMD EPYC).", "relaxation of the sheet on the film with PET-MAD and D3, 16 runs (218 atoms): 490 to 1,117 s each on 4 vCPUs (AMD EPYC).", "r²SCAN+rVV10 relaxation of the stack in our DFT code, 15 runs (218 atoms): 106 to 321 s each on 16 vCPUs (AMD EPYC, Intel Xeon).", "r²SCAN+rVV10 relaxation of the stack in our DFT code, with no result as it stopped with an error, 2 runs: 281 to 471 s each on 16 vCPUs (AMD EPYC, Intel Xeon)."]}